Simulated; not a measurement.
{"formula": "Fe3P", "space_group": "I-4", "property": "relaxed structure and ground state", "method": {"name": "r²SCAN", "program": "dft", "in_general": "The crystal is relaxed with density functional theory in a plane-wave PAW code, using r²SCAN, a meta-GGA functional, with spin. DFT starts from a learned potential's guess (PET-MAD or PET-OMat) where that lies near the starting structure, and from the starting structure too where the guess goes far. A few collinear magnetic orders are tried wherever a moment survives, and the relaxation keeps the starting symmetry unless such an order lowers it. All this is at 0 K, for perfectly ordered crystals, without zero-point energy, spin–orbit coupling, a Hubbard U or long-range dispersion forces.", "caveats": ["In our tests r²SCAN made most magnetic metals' net moments too large, a few by over half. A weak moment can be several times too large, and even a large one may not be real.", "r²SCAN puts the magnetic metals Cr, Fe and Co too low in energy beside many of their compounds, so one that has been made can seem unstable, most of all where that element is among its competing phases. In our tests, the formation energies of CoSb, Co₂P, Zr₂Co, HfCo₂, FeGe, FeSi and Cr₃Si lay about 0.1 to 0.2 eV per atom above measured ones, but those of Pt's alloys with Cr or Fe (CrPt₃, FePt, FePt₃ and Fe₃Pt) lay about as far below."]}, "notes": ["r²SCAN puts the magnetic metals Cr, Fe and Co too low in energy beside many of their compounds, so one that has been made can seem unstable, most of all where that element is among its competing phases. In our tests, the formation energies of CoSb, Co₂P, Zr₂Co, HfCo₂, FeGe, FeSi and Cr₃Si lay about 0.1 to 0.2 eV per atom above measured ones, but those of Pt's alloys with Cr or Fe (CrPt₃, FePt, FePt₃ and Fe₃Pt) lay about as far below.", "In our tests r²SCAN made most magnetic metals' net moments too large, a few by over half. A weak moment can be several times too large, and even a large one may not be real."], "structure": {"cell": {"a": 9.115, "c": 4.377}, "sites": [["Fe", "8g", 0.0121, 0.1422, 0.2465], ["Fe", "8g", 0.0855, 0.5991, 0.0123], ["Fe", "8g", 0.1859, 0.7121, 0.4904], ["P", "8g", 0.0252, 0.2086, 0.7445]], "relaxed_in": "r²SCAN", "starting_structure": "a calculated one from the Materials Project", "before_relaxation": {"space_group": "I-4", "cell": {"a": 9.099, "c": 4.389}, "sites": [["Fe", "8g", 0.0269, 0.1384, 0.2481], ["Fe", "8g", 0.0817, 0.6032, 0.0112], ["Fe", "8g", 0.1709, 0.717, 0.4893], ["P", "8g", 0.0425, 0.2062, 0.7467]]}}, "values": {"volume_Å3_per_atom": 11.36, "density_g_per_cm3": 7.25, "formation_energy_eV_per_atom": -0.264, "cohesive_energy_eV_per_atom": 4.61, "band_gap_eV": 0.0, "magnetic_order": "ferromagnetic", "net_spin_moment_μB_per_formula_unit": 6.96, "largest_atomic_spin_moment_μB": 2.66}, "notes_on_the_results": {"notes": ["Relaxed Fe₃P: space group I-4, 16 atoms in the primitive cell, 11.36 Å³ per atom, 7.25 g/cm³", "Neighbours: Fe1 has 4 P (1 at 2.27, 2 at 2.28 and 1 at 2.35 Å) and 10 Fe at 2.48 to 2.88 Å. Fe2 has 2 P at 2.29 and 2.34 Å and 12 Fe at 2.39 to 2.85 Å. Fe3 has 3 P (1 at 2.27, 1 at 2.34 and 1 at 2.61 Å) and 10 Fe at 2.48 to 2.84 Å [1 more P at 3.27 Å]. P has 9 Fe at 2.27 to 2.61 Å.", "Formation energy: −0.264 eV per atom, from ferromagnetic bcc Fe (space group Im-3m) and black P (space group Cmce; measured enthalpies usually start from red P or else from white P, which lies higher).", "Magnetism: ferromagnetic, with a net moment of 6.96 μB per formula unit (μ₀M = 1.786 T). The moments within atomic spheres, whose radii are about 0.4 of each atom's shortest bond and so grow with it, are Fe1 1.99, Fe2 2.66, Fe3 2.61, P −0.08 μB.", "This is the lowest state found from 24 collinear starts. On the structure relaxed from parallel spins, rougher runs with fewer k-points give the states these energies in meV per Fe, by the share of pairs that are opposed: parallel, 0; none of Fe1–Fe3 at 2.48 Å, none of Fe2–Fe3 at 2.51 Å, all of Fe3–Fe3 at 2.58 Å and none of Fe1–Fe3 at 2.62 Å, +94; all of Fe1–Fe3 at 2.48 Å, none of Fe2–Fe3 at 2.51 Å, none of Fe3–Fe3 at 2.58 Å and all of Fe1–Fe3 at 2.62 Å, +131. With each relaxed and with the full k-points, the best other state lies 49 meV per Fe higher. The list leaves out further states, from +151 up.", "Band gap (r²SCAN): none, so it is a metal. The density of states at the Fermi level, averaged over about 0.1 eV, is 0.49 per eV per atom. Its spin polarisation is 36%, in favour of the minority spin."]}, "run_times": {"this_calculation": ["r²SCAN single point, 18 runs: from 12 s (16 atoms, 180 k-points, light settings) to 1.9 min (32 atoms, 90 k-points, spin-polarised, light settings) on 4 vCPUs, summing to 14 min.", "r²SCAN single point, 9 runs (spin-polarised): from 10 s (16 atoms, 180 k-points, light settings) to 45 s (32 atoms, 224 k-points) on 16 vCPUs (AMD EPYC), summing to 2.9 min.", "r²SCAN relaxation, 2 runs (spin-polarised): 7 s (16 atoms, 320 k-points, 11 steps) and 7 s (32 atoms, 108 k-points, 10 steps) on one H100 GPU.", "r²SCAN relaxation, 2 runs (32 atoms, spin-polarised): 33 s (96 k-points, 2 steps) and 49 s (108 k-points, 8 steps) on 16 vCPUs (AMD EPYC).", "r²SCAN single point with band energies (16 atoms, 648 k-points, bands at 193 k-points, spin-polarised): 7.0 min on 4 vCPUs (Intel Xeon Platinum 8488C).", "Together these used 2.5 vCPU-hours and 15 s of an H100."]}}